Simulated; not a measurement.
{"formula": "CsRb3Zn2F9", "space_group": "P-3m1", "property": "band gap", "method": {"name": "HSE06, without phonons or spin–orbit coupling", "program": "dft", "known_error": "In our tests HSE06 and r²SCAN disagreed on which magnets are half-metals, as on Co₂MnSi and Co₂FeSi, and we have no test of one spin's gap against measurement."}, "notes": ["HSE06 exaggerates a metal's splitting of the spins, and can make a half-metal of one that really has no such gap, or no moments.", "The calculation keeps the crystal's symmetry, so it could miss a gap that needs orbitals or charges to order, or atoms to pair.", "The remaining notes are on the crystal's structure and ground state.", "Without a U, r²SCAN can turn an insulating oxide or halide with moments into a metal.", "r²SCAN can give a metal moments that are too large, or that the real one lacks, and can choose the wrong order."], "caution": "The crystal's structure or ground state is in some doubt; see the notes after the results.", "values": {"band_gap_eV": 0.0, "gap_of_one_spin_eV": 7.03, "sizes_of_the_largest_moments_within_atomic_spheres_μB": {"Zn": 0.13}}, "structure": {"cell": {"a": 5.9, "c": 9.005}, "sites": [["Cs", "1a", 0, 0, 0], ["Rb", "1b", 0, 0, 0.5], ["Rb", "2d", "1/3", "2/3", 0.2444], ["Zn", "2d", "1/3", "2/3", 0.6337], ["F", "3f", 0.5, 0, 0.5], ["F", "6i", 0.1764, 0.8236, 0.7519]], "relaxed_in": "r²SCAN", "starting_structure": "a calculated one from the Alexandria database"}, "ground_state": {"method": "r²SCAN", "program": "dft", "energy_above_hull_meV_per_atom": 40, "band_gap_eV": 0.0, "magnetic_order": "ferromagnetic", "kind_of_order_is_decided_in_this_method": false}, "notes_on_the_results": {"notes": ["It is a half-metal in HSE06: the majority spin has a gap of 7.03 eV, with the Fermi level about 0.8 eV above the gap's lower edge.", "In r²SCAN it is a half-metal too.", "The remaining notes are on the crystal's structure and ground state.", "The magnetic order is undecided, since the lowest states are too close to rank with confidence.", "The Zn ions lie on a symmetry axis and, by a rough count from the net moment, may have their d level partly filled. Uniform strains that split it led to no clearly lower state, but no run started from a Jahn–Teller distortion that alternates from ion to ion. So r²SCAN could have missed a gap that needs such a distortion, or an order of the orbitals or charges.", "The ground state's Fermi level lies about 0.2 eV below a gap of about 5.3 eV, with 1 hole between them for every 15 atoms."]}, "run_times": {"this_property": ["HSE06 single point with band energies (15 atoms, 75 k-points, bands at 7 k-points, spin-polarised): 1.9 min on 16 vCPUs (Intel Xeon)."]}}